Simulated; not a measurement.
{"formula": "Tl2HgSnS4", "space_group": "I-42m", "property": "band gap", "method": {"name": "HSE06, without phonons or spin–orbit coupling, but for the values that name the coupling", "program": "dft", "known_error": "In our tests on 56 compounds of Tl, Pb or Bi, HSE06 without spin–orbit coupling missed the measured gap by 0.5 eV on average, and was usually too wide."}, "notes": ["The change that spin–orbit coupling makes to the gap is from HSE06 made self-consistent with it.", "In our tests on 16 gaps under 4 eV, HSE06 with the coupling was 0.2 eV narrower than measured on average, and it can be 1 eV narrower in an ionic crystal.", "Coordinates of k are in the reciprocal axes of the conventional cell."], "structure": {"cell": {"a": 7.768, "c": 6.754}, "sites": [["Tl", "4c", 0, 0.5, 0], ["Hg", "2a", 0, 0, 0], ["Sn", "2b", 0, 0, 0.5], ["S", "8i", 0.1694, 0.1694, 0.2716]], "relaxed_in": "r²SCAN+rVV10", "starting_structure": "a calculated one, made by putting other elements into a structure from the Materials Project or the Crystallography Open Database and relaxing it with the learned potential PET-OMat"}, "values": {"band_gap_eV": 1.5, "gap_type": "direct", "valence_top_at": "zone-boundary point k = (1, 0, 0)", "conduction_bottom_at": "zone-boundary point k = (1, 0, 0)", "least_direct_gap_eV": 1.5, "band_gap_with_spin_orbit_eV": 1.27, "least_direct_gap_with_spin_orbit_eV": 1.27}, "ground_state": {"method": "r²SCAN+rVV10", "program": "dft", "energy_above_hull_meV_per_atom": 15, "band_gap_eV": 1.22, "band_gap_with_spin_orbit_eV": 0.99, "magnetic_order": "none"}, "run_times": {"this_property": ["HSE06 single point with band energies, 2 runs (8 atoms): 9 s (3×3×3 k-mesh, bands at 1 k-point) and 21 s (5×5×5 k-mesh, bands at 3 k-points) on 16 vCPUs.", "HSE06+SOC single point with band energies (8 atoms, 3×3×3 k-mesh, bands at 1 k-point): 39 s on 16 vCPUs (AMD EPYC).", "Together these used 18 vCPU-minutes."]}}